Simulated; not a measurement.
{"formula": "In3GaBi", "space_group": "P2_1/m", "property": "optical response and colour of a metal", "method": {"name": "r²SCAN+rVV10", "program": "dft", "known_error": "In our tests on 21 metals, its reflectance near 633 nm missed the measured one by 4 percentage points in the median, but by 19 to 28 in copper, TiN and AuAl₂, and in an earlier test by 38 in VN."}, "notes": ["The spectrum is that of independent particles, without local fields or spin–orbit coupling. The free electrons' damping isn't calculated, but taken as 0.1 eV. The transitions between bands are smeared by 0.1 eV, and their lifetimes, which would smooth peaks and dips, are left out.", "A reflectance is a flat surface's at normal incidence, and the colour is that of its mirror reflection in daylight. They and ε are means over polarisations. The film is free-standing and has that mean ε, and the sunlight is AM1.5G. The sphere is far smaller than the wavelength, and a value for a range is a mean over photon energy.", "The lowest plasmon is taken as the first energy at which ε₁ rises through zero with an ε₂ under 2, or under 5 if that zero is sharp. The strongest peak of energy loss can lie far higher. Over 8 eV ε₁ often grazes zero, so the plasmon can be many eV wide, and another zero could have counted. Its energy hasn't been tested against measurement."], "caution": "The crystal's structure or ground state is in some doubt; see the notes after the results.", "structure": {"cell": {"a": 7.502, "b": 4.381, "c": 8.404, "beta": 106.06}, "sites": [["In", "2e", 0.097, 0.25, 0.4316], ["In", "2e", 0.3081, 0.25, 0.9489], ["In", "2e", 0.7075, 0.25, 0.7278], ["Ga", "2e", 0.965, 0.25, 0.0782], ["Bi", "2e", 0.6154, 0.25, 0.293]], "relaxed_in": "r²SCAN+rVV10", "starting_structure": "a calculated one from the Alexandria database"}, "values": {"unscreened_plasma_energy_of_free_electrons_eV": 4.96, "least_unscreened_plasma_energy_over_polarisations_eV": 4.57, "polarisation_of_plasmon_and_onset": "in the direction in which the crystal conducts best", "lowest_plasmon_eV": 11.81, "interband_onset_eV": null, "reflectance_percent": {"450 nm": 79, "550 nm": 78, "633 nm": 77, "650 nm": 77}, "permittivity_at_633_nm": {"ε1": -28, "ε2": 37}, "interband_ε2": {"0.5 eV": 133, "0.75 eV": 103, "1 eV": 84, "1.25 eV": 73, "1.5 eV": 56, "2 eV": 36, "3 eV": 12, "5 eV": 2.3}, "plasmonic_quality_−ε1/ε2_at_633_nm": 0.74, "colour_CIELAB": {"L*": 91, "a*": 0, "b*": -1, "C*": 1}, "sunlight_absorbed_by_an_opaque_piece_percent": 22, "daylight_through_a_10_nm_film_percent": 10, "width_of_hyperbolic_range_eV": 0.0, "absorption_of_a_small_sphere_in_water_um2_per_um3": {"400 to 700 nm": 6.4, "700 to 1350 nm": 2.0}, "mean_interband_ε2_from_800_to_2500_nm": 87}, "ground_state": {"method": "r²SCAN+rVV10", "program": "dft", "energy_above_hull_meV_per_atom": 58, "magnetic_order": "none"}, "notes_on_the_results": {"notes": ["The free electrons' plasma energy is 4.96 eV (5.5 along b, 4.8 at 43° from c and 4.6 at 27° from a). The plasmon is given for light polarised in the direction in which the crystal conducts best. With the transitions between bands, the lowest plasmon lies at 11.81 eV, where that polarisation's ε₁ rises through zero and ε₂, with the free electrons' part, is 0.27.", "For light polarised in the direction in which the crystal conducts best, the ε₂ of the transitions between bands is already over 1 at 0.3 eV, the lowest energy that is looked at, so no onset is given. A clear window, in which it stays under 1 just above the plasmon, is looked for only where the plasmon lies under 5 eV.", "At 633 nm, depending on the polarisation, the reflectance runs from 76 to 79%, a contrast of 3 points.", "The absorption of a small sphere of it in water has no strong, clear peak between 0.5 and 5 eV, but rises to 78 μm² per μm³ by 5 eV. The sphere's plasmon needs ε₁ near −3.5 and a small ε₂.", "From 0.86 eV to 1.10 eV, ε₁ is negative for one polarisation and positive for another, and that is the widest of several such stretches. But to count as hyperbolic it has to be larger in size than ε₂ in both, and no such range is 0.05 eV wide. Within that stretch it comes nearest at 0.97 eV, where ε is −30 + 95i at 20° from a and 6.5 + 81i at 36° from c.", "The remaining notes are on the crystal's structure and ground state.", "Started from a learned potential's guess instead, DFT relaxes the crystal into another form, with space group P2_1/m and 27.51 Å³ per atom, which is 14 meV per atom lower, and which the energy above the hull doesn't count."]}, "run_times": {"this_property": ["r²SCAN+rVV10 single point with independent-particle optics (10 atoms, 210 k-points, 105-point k-mesh for the optics, 141 bands, k·p interpolation between the k-points): 37 s on 16 vCPUs (AMD EPYC)."]}}